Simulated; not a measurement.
{"formula": "La2SiO5", "space_group": "P2_1/c", "property": "vacancy", "of": {"defect": "La vacancy", "charge": 0}, "method": {"name": "r²SCAN supercell, relaxed in a fixed cell", "program": "dft", "known_error": "In 25 pure metals the vacancy's energy was 0.3 eV from the measured one on average and up to 1.1 eV off, and five vacancies other than O's in compounds with a gap were 0.2 to 1.1 eV too low; no alloy or metallic compound was checked, and of magnetic compounds only two oxides, whose O vacancies were 0.3 and 0.9 eV too high."}, "notes": ["Only the neutral defect was calculated, though in a crystal with a gap a charged one may cost less.", "An element's sites are numbered in the order in which the structure lists them.", "The remaining notes are on the crystal's structure and ground state.", "A crystal with this formula and space group has been made, but this one began from another, predicted structure, and needn't have the same arrangement of atoms.", "The gap in r²SCAN is typically 20 to 30% too narrow, by our tests."], "values": {"formation_energy_with_its_atom_put_in_its_element_eV": null, "element_as": null, "change_of_net_moment_muB": null}, "structure": {"cell": {"a": 4.28, "b": 10.501, "c": 10.494, "beta": 90.72}, "sites": [["La", "4e", 0.2398, 0.0626, 0.139], ["La", "4e", 0.2447, 0.7081, 0.0787], ["Si", "4e", 0.3325, 0.1359, 0.7004], ["O", "4e", 0.2322, 0.2476, 0.2987], ["O", "4e", 0.2336, 0.5137, 0.2216], ["O", "4e", 0.2471, 0.5973, 0.4821], ["O", "4e", 0.2617, 0.1863, 0.5557], ["O", "4e", 0.2928, 0.6339, 0.7675]], "relaxed_in": "r²SCAN", "starting_structure": "a calculated one from the Alexandria database"}, "ground_state": {"method": "r²SCAN", "program": "dft", "energy_above_hull_meV_per_atom": 66, "magnetic_order": "none"}, "notes_on_the_results": {"notes": ["Its energy isn't settled. Of the 56 atoms over 5.0 Å away, it moves 4 by more than the 0.5 Å that is allowed. The largest such move is O's 1.24 Å, so the supercell may be too small for it, or the crystal unstable. In a supercell of 96 atoms that repeats every 10.5 Å, the calculation gave 11.97 eV for the vacancy on La1, against double hcp La (space group P6_3/mmc). The vacancy is set against the supercell relaxed without it, which lies 0.13 eV under the undistorted crystal. The cell's net moment changed by 1.00 μB. A lone vacancy's energy in this crystal may be very different, so nothing here counts as a value. A learned potential (PET-OMat) gave DFT its first guess. Eight further starting structures for DFT, on one of the sites, had a new bond between two of the vacancy's anions, or one anion moved into the empty site. Those gave no clearly lower form.", "The remaining notes are on the crystal's structure and ground state.", "The crystal lies 66 meV per atom above another structure of this formula, one from the Materials Project in space group P2_1/c too but with its atoms arranged differently."]}, "run_times": {"this_property": ["The learned potential PET-OMat, relaxations of a supercell with a vacancy (95 atoms, 2 defect positions): 3.0 min on 16 vCPUs (AMD EPYC).", "r²SCAN relaxation in a fixed cell, 21 runs (6 k-points): from 53 s (95 atoms, spin-polarised, 9 steps) to 5.2 min (95 atoms, spin-polarised, 14 steps) on 16 vCPUs, summing to 52 min.", "r²SCAN single point, 24 runs: from 24 s to 2.0 min (both of those: 95 atoms, 6 k-points, spin-polarised) on 16 vCPUs, summing to 25 min.", "r²SCAN single point (32 atoms, 18 k-points): 38 s on 4 vCPUs (Intel Xeon).", "Together these used 21 vCPU-hours.", "Its runs, timed or not, include those on the perfect crystal, but not any shared ones behind its element's energy."]}}